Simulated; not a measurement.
{"fragment": "cyclo[C(CH3)(SiH3)CHCHCHCH]", "formula": "SiC6H10", "face": "ZrSi₂(021)", "about": "Part of a network of reactions for the thermal atomic layer deposition of ZrSi2 on itself. The slab was cut from the crystal at rev-vdW-DF2's lattice (a = 3.698, b = 14.789, c = 3.674 Å), and is 8.9 Å thick, with its lowest 56% of atoms held and Si outermost. In rev-vdW-DF2 it had the lowest surface energy, by only 2.8%, of 36 endings of 9 low-index faces that aren't polar, each in its smallest cell, at chemical potentials midway between those of the film's equilibria with its two neighbouring solids. In rev-vdW-DF2's tests of this slab with Cl, CO and an adatom, a finer k-mesh than the energies' moved an energy of adsorption by up to 0.02 eV (1.3%), a wider cell (where the site was the same) by 0.03 eV (2.3%), and more held layers by 0.10 eV (7.1%), where the percentages are of those energies' mean size. By rev-vdW-DF2's static energies this ending would take up more Si even at the film's Si-poor limit, so a lone fragment here binds to a face that would probably be partly covered.", "method": "Plane-wave PAW DFT. rev-vdW-DF2 made the structures and vibrations, from starts that learned potentials proposed, and r²SCAN+rVV10, optB88-vdW and RPBE are single points on those structures. optB88-vdW is close kin to rev-vdW-DF2, so their agreement shows little, and RPBE has no dispersion, so it binds large fragments too weakly. A star marks what is adsorbed. Each fragment is alone in its cell on a clean face, where a film that grows is crowded and rough. Energies are electronic, with no zero-point energy unless they say so. The slab is Zr18Si36, with its lowest 30 atoms held, in a cell of 0.92 nm² by 27.5 Å, with a dipole correction. Its k-mesh is 2×2 shifted for structures and 3×3 for energies, which are extrapolated from a Gaussian smearing of 0.2 eV. Each energy had a search for lower electronic states. rev-vdW-DF2's also tested for a magnet, and the other methods have spin only where it found one. Free molecules and solids were relaxed in rev-vdW-DF2 too, in cells and meshes of their own, and each method has one cutoff for them and the slab. Atoms count as bonded within 1.22 times the sum of their covalent radii plus 0.1 Å, and hollows of different stacking aren't told apart. Wavenumbers are with the slab held still, so by the reduced mass the stretch of a bond to one of its atoms is too low, by up to about half where that atom is much the lighter.", "search": "The learned potential PET-MAD relaxed 112 starts, which were made by bringing the free molecule down onto the face, and as that could put its centre on the slab, 72 more that were docked. It then tried 96 changes to the lowest. Another learned potential relaxed 144 more starts. DFT relaxed 6 of the proposed structures. Its state came from none of those searches' starts, but from a second search or a saddle's descent.", "known_errors": ["Against 9 binding energies of H, O and small molecules on Ru, Rh and Ir, derived from measurements, the mean absolute error was 0.33 eV (29% of the mean size) in rev-vdW-DF2, 0.49 (43%) in r²SCAN+rVV10, 0.33 (29%) in optB88-vdW and 0.29 (25%) in RPBE. In rev-vdW-DF2, all of them were too strong. RPBE's error is mostly that of NH₃ and two alkanes, which it binds too weakly or not at all. In rev-vdW-DF2, 7 differences between them of over 0.2 eV (0.61 on average) were 25% off, and 100% had the right sign. So rev-vdW-DF2 missed our pass mark (0.2 eV and 25%, with differences under 50% off and 85% right in sign). Trends between faces are barely tested. No measured case had a halogen, a precursor or a large ligand, or was on Mo or a compound.", "A random 75 early fragments were searched again, about three times as hard and from another seed. In rev-vdW-DF2 that found a state over 0.1 eV lower (3% of a mean formation energy) in 6 of them, by at most 0.8 eV. The larger ones among them had had about 50 to 65 starts on PET-MAD, where later ones have 112."], "formation_energy_eV": {"reaction": "6 CH4(g) + SiH4(g) → cyclo[C(CH3)(SiH3)CHCHCHCH]* + 9 H2(g)", "r²SCAN+rVV10": 6.02, "optB88-vdW": 5.4, "RPBE": 7.81, "signs": "agree"}, "in_rev-vdW-DF2": {"bonded": "Si to 1 Si and 2 Zr; H to 1 Zr (×3); C to 1 Si; C to 1 Si and 1 Zr", "bonds_to_the_slab_Å": {"Si6–Si(s)": [2.54], "Si6–Zr(s)": [2.9, 3.01], "H8–Zr(s)": [2.08], "H9–Zr(s)": [2.0], "C10–Si(s)": [1.97], "C12–Si(s)": [2.04], "C12–Zr(s)": [2.73], "H13–Zr(s)": [2.31]}, "own_bonds_Å": {"C1–C5": 1.53, "C5–Si6": 1.96, "Si6–H7": 1.51, "Si6–H8": 1.64, "Si6–H9": 1.66, "C5–C10": 1.53, "C10–C12": 1.55, "C12–C14": 1.5, "C5–C16": 1.5, "C14–C16": 1.35}, "bader_charge_e": -1.54, "bader_charges_e": {"C1": 0.02, "C5": -0.52, "Si6": 1.99, "C10": -0.57, "C12": -0.56, "C14": -0.05, "C16": -0.05}, "work_function_eV": {"clean": 4.95, "with_it": 4.29}, "d_band_centre_of_the_bonded_atoms_when_clean_eV": 1.3, "largest_move_of_a_slab_atom_Å": 0.24, "poses_and_their_eV_above_it_on_the_structures_mesh": [["Si to 1 Si and 2 Zr; H to 1 Zr (×3); C to 1 Si; C to 1 Si and 1 Zr", 0.0], ["Si to 2 Si and 2 Zr; H to 1 Zr (×2); C to 1 Si (×2)", 0.1], ["H to 1 Zr; C to 1 Si (×2)", 0.5], ["Si to 1 Si and 2 Zr; H to 1 Zr (×2); C to 1 Si", 0.53], ["Si to 1 Si and 2 Zr; H to 1 Zr (×2)", 0.54], ["Si to 2 Si and 2 Zr; H to 1 Zr (×2); C to 1 Si", 0.6]], "structure_Å": "C1 0.00 0.00 3.15; H2 0.91 -0.28 3.71; H3 0.23 0.90 2.56; H4 -0.78 0.27 3.89; C5 -0.43 -1.16 2.26; Si6 -2.03 -0.59 1.29; H7 -2.94 -0.07 2.37; H8 -2.70 -2.06 1.04; H9 -1.23 0.80 0.89; C10 0.66 -1.60 1.27; H11 1.64 -1.54 1.79; C12 0.37 -3.10 1.04; H13 1.32 -3.69 0.94; C14 -0.35 -3.52 2.29; H15 -0.54 -4.57 2.54; C16 -0.78 -2.44 2.96; H17 -1.39 -2.47 3.87; Zr(s) -1.25 0.83 -1.11; Zr(s) -3.20 -2.18 -0.98; Si(s) -3.90 0.43 -0.08; Si(s) 1.00 -0.73 -0.46; Zr(s) 1.73 -3.37 -1.31; Si(s) -0.87 -3.68 -0.47"}, "run_times": ["a search for a fragment's poses with the learned potential PET-MAD (71 atoms): 1,069 s on 16 vCPUs (Intel Xeon).", "relaxations with a learned potential, and not DFT (71 atoms): 27 s on one shared H100.", "rev-vdW-DF2 relaxation of a slab, 7 runs (54 to 71 atoms): 18 to 211 s each on 16 vCPUs (AMD EPYC, Intel Xeon).", "rev-vdW-DF2 single point on a slab, with a search for lower electronic states, 3 runs (54 to 71 atoms): 10 to 330 s each on 16 vCPUs (AMD EPYC, Intel Xeon).", "r²SCAN+rVV10 single point on a slab, with a search for lower electronic states, 2 runs (54 to 71 atoms): 95 to 227 s each on 16 vCPUs (AMD EPYC, Intel Xeon).", "optB88-vdW single point on a slab, with a search for lower electronic states, 2 runs (54 to 71 atoms): 23 to 75 s each on 16 vCPUs (AMD EPYC, Intel Xeon).", "RPBE single point on a slab, with a search for lower electronic states, 2 runs (54 to 71 atoms): 15 to 42 s each on 16 vCPUs (AMD EPYC, Intel Xeon).", "rev-vdW-DF2 force constants of an adsorbate by finite differences in the DFT code, 3 runs (71 atoms): 246 to 339 s each on 16 vCPUs (AMD EPYC, Intel Xeon)."]}